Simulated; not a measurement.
{"formula": "LaIr2GaSi", "space_group": "P4/nmm", "property": "relaxed structure and formation energy", "method": {"name": "r²SCAN", "program": "our DFT code", "known_error": "On alloys and other crystals with few anions or none in our tests, it missed measured formation enthalpies by 0.05 eV per atom and volumes by 1.5% on average. Its competing phases and elements may have used any of our builds. Put on one zero, their energies agreed within 0.13 meV per atom in nine of ten, but about one magnetic run in fifty ended in another state."}, "notes": ["A learned potential took the relaxation's first steps, and DFT finished it. No distortion of lower symmetry was looked for, except any that an order of spins or orbitals brings, so the crystal may be unstable against one.", "The values with spin–orbit coupling rest on a further run, with no atom moved. All the others leave it out. In our tests on six compounds, our DFT code and VASP differed by 0.01 eV per atom on average in the coupling's effect on the formation energy.", "The hull is built from a list of measured and predicted phases of these elements, in the same method. Most of those were relaxed by a learned potential and then loosely by DFT, which in a few left the potential's cell as it was.", "In our tests the cohesive energies of 22 transition metals missed by 0.4 eV per atom on average, and a compound carries its elements' errors in proportion.", "The states at the Fermi level are averaged over about 0.1 eV.", "A label such as Ir1 counts that element's sites, in the structure's order.", "The formation energy is relative to double hcp La, fcc Ir, α-Ga and diamond Si.", "Our list of phases has no other structure of this formula, so none was compared."], "structure": {"origin_choice": 2, "cell": {"a": 4.181, "c": 10.367}, "sites": [["La", "2c", 0.25, 0.25, 0.2513], ["Ir", "2a", 0.75, 0.25, 0], ["Ir", "2c", 0.25, 0.25, 0.6452], ["Ga", "2b", 0.75, 0.25, 0.5], ["Si", "2c", 0.25, 0.25, 0.879]], "relaxed_in": "r²SCAN", "before_relaxation": {"source": "a calculated one from the Open Quantum Materials Database", "space_group": "P4/nmm", "origin_choice": 2, "cell": {"a": 4.196, "c": 10.442}, "sites": [["La", "2c", 0.25, 0.25, 0.2506], ["Ir", "2a", 0.75, 0.25, 0], ["Ir", "2c", 0.25, 0.25, 0.6465], ["Ga", "2b", 0.75, 0.25, 0.5], ["Si", "2c", 0.25, 0.25, 0.8782]]}}, "values": {"formation_energy_eV_per_atom": -1.013, "energy_above_hull_meV_per_atom": 0, "cohesive_energy_eV_per_atom": 6.15, "band_gap_eV": 0.0, "states_at_fermi_level_per_eV_per_atom": 0.62, "unenhanced_sommerfeld_coefficient_mJ_per_K2_per_mol_of_atoms": 1.47, "density_g_per_cm3": 11.38, "volume_Å3_per_atom": 18.12, "magnetic_order": "none", "formation_energy_with_spin_orbit_eV_per_atom": -1.002, "band_gap_with_spin_orbit_eV": 0.0, "states_at_fermi_level_with_spin_orbit_per_eV_per_atom": 0.61, "dimensions_of_bonding": 3, "is_polar": false, "nearest_neighbours_Å": {"Ir–Si": 2.42, "Ir–Ga": 2.58, "La–Ir": 3.14}, "neighbours": {"La": "8 Ir (4 at 3.14 and 4 at 3.34 Å), 4 Si at 3.25 Å and 4 Ga at 3.32 Å [1 more Si at 3.86 Å]", "Ir1": "4 Si at 2.44 Å, 4 Ir at 2.96 Å and 4 La at 3.34 Å", "Ir2": "1 Si at 2.42 Å, 4 Ga at 2.58 Å and 4 La at 3.14 Å", "Ga": "4 Ir at 2.58 Å, 4 Ga at 2.96 Å and 4 La at 3.32 Å [distorted cuboctahedron]", "Si": "5 Ir (1 at 2.42 and 4 at 2.44 Å) and 4 La at 3.25 Å [1 more La at 3.86 Å]"}, "shortest_distances_of_other_pairs_Å": {"Si–Si": 3.88}, "lowest_mixture_of_other_formulas": [{"formula": "La2Ir3Ga5", "space_group": "Ibam", "share_of_atoms": 0.4, "formation_energy_eV_per_atom": -0.831, "structure_is_from": "Alexandria"}, {"formula": "LaIr3Si2", "space_group": "Imma", "share_of_atoms": 0.24, "formation_energy_eV_per_atom": -1.035, "structure_is_by_analogy": true}, {"formula": "LaIr2Si2", "space_group": "I4/mmm", "share_of_atoms": 0.2, "formation_energy_eV_per_atom": -1.125, "structure_is_from": "the Materials Project"}, {"formula": "LaIr2Si", "space_group": "I4_1/amd", "share_of_atoms": 0.16, "formation_energy_eV_per_atom": -1.075, "structure_is_by_analogy": true}], "energy_above_that_mixture_meV_per_atom": -36}, "notes_on_the_results": {"notes": ["The relaxed crystal is itself among the listed phases, one from OQMD.", "No lower state came from starting with parallel or opposed spins."]}, "run_times": {"relaxation_and_ground_state": ["The learned potential PET-MAD, first guess at the structure, which DFT may not use (10 atoms): 14 s on 4 vCPUs (AMD EPYC).", "Our DFT code, r²SCAN single point, 8 runs (10 atoms): from 9 s (64 k-points, spin-polarised) to 19 s (196 k-points, spin-polarised, light settings) on 4 vCPUs (AMD EPYC), summing to 1.7 min.", "Our DFT code, r²SCAN single point, 4 runs (20 atoms, spin-polarised, light settings): from 11 s (98 k-points) to 21 s (108 k-points) on 16 vCPUs (AMD EPYC), summing to 60 s.", "Our DFT code, r²SCAN relaxation (10 atoms, 200 k-points, 5 steps): 13 s on 4 vCPUs (AMD EPYC).", "Our DFT code, r²SCAN relaxation (10 atoms, 486 k-points, 5 steps): 12 s on 16 vCPUs (AMD EPYC).", "Our DFT code, r²SCAN single point with band energies (10 atoms, 256 k-points, bands at 126 k-points): 9 s on 16 vCPUs (AMD EPYC).", "Our DFT code, r²SCAN single point with density of states (10 atoms, 147 k-points, 1,176-point k-mesh for the density of states): 18 s on 4 vCPUs (AMD EPYC).", "Our DFT code, r²SCAN+SOC single point with density of states (10 atoms, 147 k-points, 1,176-point k-mesh for the density of states): 23 s on 16 vCPUs (AMD EPYC).", "Together these used 38 vCPU-minutes."]}}